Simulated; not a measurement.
{"formula": "SrCu2AlS4", "space_group": "I-42m", "property": "magnetic ground state among collinear orders", "method": {"name": "r²SCAN", "program": "dft", "known_error": "On metals with no moment on V to Ni or in an f shell in our tests, it told rightly whether a magnet has a net moment or is an antiferromagnet in 4 of 7, gave moments to 7 of 18 that have no magnetic order, and made weak magnets' moments several times too large. Its competing phases and elements may have used any of our builds. Put on one zero, their energies agreed within 0.13 meV per atom in nine of ten, but about one magnetic run in fifty ended in another state."}, "notes": ["The moments are spins alone, and a site's is that within a sphere whose radius is about 0.4 of its atom's shortest bond."], "caution": "Some of these results are doubtful; see the notes after them.", "values": {"magnetic_order": "antiferromagnetic", "kind_of_order_is_decided_in_this_method": false, "net_moment_μB_per_formula_unit": 0.0, "site_moments_μB": {"Cu": [0.17, -0.17], "S": [0.04, -0.04]}, "list_of_orders": [{"order": "parallel spins", "energy_meV_per_magnetic_atom": -5.0}, {"order": "the ground state's order (spins opposed in all of the Cu–Cu pairs at 3.90 Å)", "energy_meV_per_magnetic_atom": -4.5}, {"order": "no moments", "energy_meV_per_magnetic_atom": 0}]}, "structure": {"cell": {"a": 6.36, "c": 7.799}, "sites": [["Sr", "2a", 0, 0, 0], ["Cu", "4d", 0, 0.5, 0.25], ["Al", "2b", 0, 0, 0.5], ["S", "8i", 0.2022, 0.2022, 0.3305]], "relaxed_in": "r²SCAN", "starting_structure": "a calculated one from the Alexandria database"}, "ground_state": {"method": "r²SCAN", "program": "dft", "energy_above_hull_meV_per_atom": 54}, "notes_on_the_results": {"notes": ["By their coarse meshes of k-points, the list's energies can be several meV off.", "The magnetic order is undecided, since the lowest states are too close to rank with confidence. One of them has a net moment of 0.5 μB per formula unit, and the values are for another. Spins are opposed in all of the Cu–Cu pairs at 3.90 Å and in none at 4.50 Å. The spins form alternating (001) layers, 3.9 Å apart. The pairs that S bridges at over 140° are Cu–S–Cu at 4.50 Å (143°), all parallel. Only some starts reach its moments, and DFT often gives such a metal moments that the real one lacks, so this one's may not be real.", "This is the lowest state found from ten collinear starts. The list's distances and energies, per Cu, are from rougher runs with fewer k-points, on the structure relaxed from parallel spins. With the full k-points, and relaxed only where that promised a gain, this state lies 3.7 meV per Cu below parallel spins. Relaxing this order promised next to no gain, so its structure is the one to which the parallel start relaxed."]}}